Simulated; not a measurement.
{"formula": "Cs2AgBiCl6", "space_group": "Fm-3m", "property": "the elastic constants, and the bulk, shear and Young's moduli", "method": {"name": "small strains, starting from the crystal as relaxed in rev-vdW-DF2", "program": "VASP 6.6.1", "run_in": "rev-vdW-DF2", "as_run": ["VASP strained the relaxed crystal, in rev-vdW-DF2."], "in_general": "The cell is strained slightly along each independent direction, its atoms are relaxed, and the elastic constants are read from the stresses, in the ground state's own method and magnetic order. The moduli are Hill's means for a dense polycrystal at 0 K. They say how a perfect crystal gives at first, and nothing of when it yields or breaks. Our DFT code, VASP or ABINIT gives the forces and stresses, and our own scripts fit the constants to them. Outside our DFT code they also relax the atoms, and they correct VASP's stress for its cutoff."}, "notes": ["VASP strained the relaxed crystal, in rev-vdW-DF2."], "structure": {"cell": {"a": 10.771}, "sites": [["Cs", "8c", 0.25, 0.25, 0.25], ["Ag", "4a", 0, 0, 0], ["Bi", "4b", 0.5, 0.5, 0.5], ["Cl", "24e", 0.2483, 0, 0]], "relaxed_in": "rev-vdW-DF2", "starting_structure": "a measured one from the Crystallography Open Database"}, "values": {"bulk_modulus_in_GPa": 29, "shear_modulus_in_GPa": 10, "Young's_modulus_in_GPa": 28}, "notes_on_the_results": {"notes": ["Elastic constants in GPa (atoms relaxed under strains of about 1%): C₁₁ = 48.0, C₁₂ = 19.2, C₄₄ = 8.4.", "A polycrystal, by Hill's mean: bulk modulus 28.8 GPa, shear modulus 10.4 GPa, Young's modulus 27.9 GPa, Poisson's ratio 0.34."]}, "run_times": {"this_calculation": ["The learned potential PET-OMat, finite-difference Hessian to precondition DFT's relaxation, 3 runs (10 atoms): 10 s each on 4 vCPUs (AMD EPYC), summing to 30 s.", "VASP, rev-vdW-DF2 relaxation in a fixed cell for the elastic constants, 3 runs (10 atoms, 4×4×4 k-mesh): from 1.9 min (2 steps) to 3.8 min (3 steps) on 16 vCPUs, summing to 8.6 min.", "Together these used 2.3 vCPU-hours."]}}